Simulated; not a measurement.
{"formula": "SrP8N14", "space_group": "Cmcm", "property": "relaxed structure and formation energy", "method": {"name": "r²SCAN", "program": "dft", "known_error": "On compounds other than oxides and halides in our tests, it missed measured formation enthalpies by 0.06 eV per atom and volumes by 1.6% on average. Its competing phases and elements may have used any of our builds. Put on one zero, their energies agreed within 0.13 meV per atom in nine of ten, but about one magnetic run in fifty ended in another state."}, "notes": ["A learned potential took the relaxation's first steps, and DFT finished it. No distortion of lower symmetry was looked for, except any that an order of spins or orbitals brings, so the crystal may be unstable against one.", "The hull is built from a list of measured and predicted phases of these elements, in the same method. Most of those were relaxed by a learned potential and then loosely by DFT, which in a few left the potential's cell as it was.", "A label such as P1 counts that element's sites, in the structure's order.", "The formation energy is relative to fcc Sr (ferromagnetic in r²SCAN, unlike the real metal; the moments lower that metal by about 8 meV per Sr atom), black P (measured enthalpies usually start from red P or else from white P, which lies higher) and N₂ molecules.", "Our list of phases has no other structure of this formula, so none was compared.", "The gap in r²SCAN is typically 20 to 30% too narrow, by our tests."], "values": {"formation_energy_eV_per_atom": -0.683, "energy_above_hull_meV_per_atom": 0, "cohesive_energy_eV_per_atom": 4.85, "band_gap_eV": 4.68, "gap_is_direct": true, "least_direct_gap_eV": 4.68, "density_g_per_cm3": 3.27, "volume_Å3_per_atom": 11.74, "magnetic_order": "none", "dimensions_of_bonding": 3, "is_polar": false, "nearest_neighbours_Å": {"P–N": 1.55, "Sr–N": 2.69}, "neighbours": {"Sr": "6 N (2 at 2.69 and 4 at 2.70 Å) [SrN₆ octahedron, angles 83 to 97°; 4 more N at 3.28 Å]", "P1 and P2": "4 N at 1.55 to 1.72 Å", "N1 and N3": "2 P at 1.55 to 1.57 Å (131 to 151° apart)", "N2 and N4": "2 P at 1.60 to 1.61 Å (127 to 137° apart) and 1 Sr at 2.69 to 2.70 Å", "N5": "3 P (1 at 1.69, 1 at 1.71 and 1 at 1.72 Å)"}, "lowest_mixture_of_other_formulas": [{"formula": "P3N5", "space_group": "C2/c", "share_of_atoms": 0.696, "formation_energy_eV_per_atom": -0.421, "structure_is_from": "the Materials Project"}, {"formula": "SrP2N4", "space_group": "P6_3", "share_of_atoms": 0.304, "formation_energy_eV_per_atom": -1.058, "structure_is_from": "the Materials Project"}], "energy_above_that_mixture_meV_per_atom": -68}, "structure": {"cell": {"a": 8.62, "b": 5.121, "c": 24.476}, "sites": [["Sr", "4a", 0, 0, 0], ["P", "16h", 0.1658, 0.2185, 0.1889], ["P", "16h", 0.1728, 0.4739, 0.5895], ["N", "8f", 0, 0.1247, 0.1706], ["N", "8f", 0, 0.3811, 0.5759], ["N", "8g", 0.2072, 0.2499, 0.25], ["N", "16h", 0.207, 0.2387, 0.0658], ["N", "16h", 0.2069, 0.4928, 0.6587]], "relaxed_in": "r²SCAN", "before_relaxation": {"source": "a calculated one from the Open Quantum Materials Database", "space_group": "Cmcm", "cell": {"a": 8.595, "b": 5.114, "c": 24.374}, "sites": [["Sr", "4a", 0, 0, 0], ["P", "16h", 0.1661, 0.2178, 0.1887], ["P", "16h", 0.1727, 0.4733, 0.5886], ["N", "8f", 0, 0.1176, 0.1706], ["N", "8f", 0, 0.3755, 0.5747], ["N", "8g", 0.2099, 0.2536, 0.25], ["N", "16h", 0.2045, 0.2371, 0.0648], ["N", "16h", 0.2049, 0.492, 0.6583]]}}, "notes_on_the_results": {"notes": ["Through its 6 N, Sr shares corners with 12 P. Through its 4 N, P1 shares corners with 6 P (P–N–P 116 to 151°). Through its 4 N, P2 shares corners with 3 Sr and 5 P (P–N–P 116 to 137°).", "The relaxed crystal is itself among the listed phases, one from OQMD.", "No moments survive from a start with parallel spins.", "The band gap is direct, at Γ."]}, "run_times": {"relaxation_and_ground_state": ["The learned potential PET-MAD, first guess at the structure, which DFT may not use (46 atoms): 20 s on 4 vCPUs (Intel Xeon).", "r²SCAN single point, 2 runs (46 atoms): 15 s (21 k-points, spin-polarised) and 20 s (96 k-points) on 16 vCPUs (AMD EPYC).", "r²SCAN relaxation (46 atoms, 21 k-points, 5 steps): 11 s on 16 vCPUs (AMD EPYC).", "r²SCAN single point with band energies, 2 runs (46 atoms, 21 k-points): 7 s (bands at 4 k-points) and 20 s (bands at 48 k-points) on 16 vCPUs (AMD EPYC).", "Together these used 21 vCPU-minutes."]}}